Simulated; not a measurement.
{"formula": "NbOBr3", "space_group": "P-42_1m", "property": "Seebeck coefficient against doping and temperature", "of": {"carriers": "holes"}, "method": {"name": "Boltzmann equation at a constant relaxation time, on HSE06's bands with spin–orbit coupling, as our own script fitted them to its levels and r²SCAN's", "program": "The DFT code and BoltzTraP2 26.3.1", "known_error": "In our only tests with gaps over 1 eV in r²SCAN, on three oxides and TiCoSb, whose gaps reach 2.2 eV, it fell short of all 14 measured coefficients, typically by a third. Our checks add no k-points between the lines that a note describes, so a value can occasionally be off by several times what they show, above all where many bands cross near an edge, as in a supercell."}, "notes": ["Each mass is that of one parabolic band with as many holes and the same conductivity or Seebeck coefficient.", "The values without an axis are for grains of all orientations side by side.", "While one sign of carrier conducts, the coefficient depends on how the relaxation time changes with energy, and not on its length. The second set of values has scattering in proportion to the density of states, which in doped crystals missed measurements by more, nearly always falling short, and sometimes had the wrong sign.", "Doping only moves the Fermi level in the static crystal's bands, which is crude at 10²¹ per cm³. Phonon drag and polarons are left out, and whether the crystal can be so doped or so heated isn't calculated.", "The remaining notes are on the crystal's structure and ground state.", "The gap of a halide in r²SCAN+rVV10 is typically 25 to 35% too narrow, by our tests."], "caution": "Some of these results are doubtful; see the notes after them.", "structure": {"cell": {"a": 11.576, "c": 3.884}, "sites": [["Nb", "4e", 0.1255, 0.6255, 0.204], ["O", "4e", 0.1153, 0.6153, 0.7458], ["Br", "4e", 0.3933, 0.8933, 0.7381], ["Br", "8f", 0.1058, 0.8346, 0.2532]], "relaxed_in": "r²SCAN+rVV10", "starting_structure": "a calculated one from the Materials Project"}, "values": {"net_doping_per_cm3": [1e+18, 1e+19, 1e+20, 1e+21], "seebeck_coefficient_microvolt_per_K": {"300 K": [680, 482, 285, 104], "600 K": [759, 561, 363, 172], "900 K": [804, 606, 408, 213]}, "seebeck_coefficient_with_scattering_by_density_of_states_microvolt_per_K": {"300 K": [637, 439, 244, 60], "600 K": [714, 516, 318, 124], "900 K": [762, 563, 365, 170]}, "seebeck_coefficient_by_axis_microvolt_per_K": {"a": {"300 K": [720, 522, 333, 194], "600 K": [828, 629, 432, 236], "900 K": [850, 652, 453, 253]}, "c": {"300 K": [674, 475, 278, 85], "600 K": [739, 540, 342, 147], "900 K": [784, 586, 388, 192]}}, "conductivity_over_relaxation_time_1e18_per_ohm_m_s": {"300 K": [0.0095, 0.095, 0.93, 7.3], "600 K": [0.0059, 0.059, 0.58, 5.0], "900 K": [0.0041, 0.041, 0.41, 3.7]}, "conductivity_over_relaxation_time_by_axis_1e18_per_ohm_m_s": {"a": {"300 K": [0.002, 0.019, 0.19, 2.0], "600 K": [0.0021, 0.021, 0.21, 2.1], "900 K": [0.0019, 0.019, 0.19, 1.8]}, "c": {"300 K": [0.025, 0.25, 2.4, 18], "600 K": [0.014, 0.14, 1.3, 11], "900 K": [0.0086, 0.086, 0.84, 7.3]}}, "fermi_level_below_the_valence_band_top_eV": {"300 K": [-0.15, -0.09, -0.02, 0.06], "600 K": [-0.36, -0.24, -0.12, 0.02], "900 K": [-0.59, -0.41, -0.23, -0.04]}, "conductivity_mass_in_electron_masses": {"300 K": [3.0, 3.0, 3.0, 3.9], "600 K": [4.7, 4.8, 4.8, 5.6], "900 K": [6.9, 6.9, 7.0, 7.7]}, "seebeck_mass_in_electron_masses": {"300 K": [4.2, 4.2, 4.2, 3.8], "600 K": [3.9, 3.9, 3.9, 3.7], "900 K": [3.7, 3.7, 3.7, 3.6]}, "highest_power_factor_over_relaxation_time_1e10_W_per_m_K2_s": {"300 K": 10, "600 K": 15, "900 K": 16}, "doping_at_that_power_factor_per_cm3": {"300 K": 4e+20, "600 K": 8e+20, "900 K": 1e+21}, "seebeck_coefficient_at_that_power_factor_microvolt_per_K": {"300 K": 178, "600 K": 187, "900 K": 213}, "gap_of_these_bands_eV": 2.91}, "ground_state": {"method": "r²SCAN+rVV10", "program": "dft", "energy_above_hull_meV_per_atom": 0, "magnetic_order": "none"}, "notes_on_the_results": {"notes": ["The bands are r²SCAN's, corrected by a fit to HSE06's own levels at 34 k-points. Near the edges the fit misses a point that is left out of it by about 6 meV, on average.", "The bands have a gap of 2.91 eV, against a gap of 2.19 eV in r²SCAN with spin–orbit coupling.", "Within 0.3 eV of their top, the valence bands have maxima at Γ (one valley, shared by 2 bands), at Γ (one valley, 0.04 eV lower), at Γ (one valley, shared by 2 bands, 0.11 eV lower), at a point near k = (0.5, 0.5, 0.21) (2 valleys, 0.12 eV lower) and further off at other points. Here k is in the reciprocal axes of the conventional cell. Valleys with a barrier of under 15 meV between them count as one. Where two bands cross, the interpolation can make the crossing look like a valley.", "The sums count the calculated bands' states within 1.2 eV of the band edges, with BoltzTraP2's limit on the Fermi function's argument (fd._FD_XMAX) set to 60. For the second set, our script finds the mean squared velocity at each energy in bins of 0.005 meV, on up to eight randomly shifted k-meshes.", "BoltzTraP2 interpolated the bands from 188 k-points that symmetry leaves distinct, and misses further points near the edges by about 2 meV. The crystal's lattice planes lie up to 11.6 Å apart, so each k-point near a band edge was put on a line of 16 across the zone, at right angles to those planes. As a check, the sums were repeated with lines of half as many, with other random shifts. That changes the given tables of Seebeck coefficients and conductivities by 3% or less, with a coefficient's size taken as at least 86 μV/K and at most 500.", "The highest power factor is sought among the dopings of 10¹⁷ to 10²¹ per cm³ that give the coefficient the carriers' own sign, and leave the Fermi level within 0.5 eV of the gap. At 900 K it is still rising at one of those limits."]}, "run_times": {"this_property": ["r²SCAN single point, 2 runs (20 atoms): 10 s (16 k-points) and 28 s (80 k-points) on 4 vCPUs (AMD EPYC).", "r²SCAN single point with band energies (20 atoms, 16 k-points, bands at 39 k-points): 14 s on 16 vCPUs (AMD EPYC).", "r²SCAN single point with band energies (20 atoms, 16 k-points, bands at 3 k-points): 17 s on 4 vCPUs (AMD EPYC).", "r²SCAN+SOC single point with band energies, 3 runs (20 atoms, 16 k-points): from 16 s (bands at 4 k-points) to 55 s (bands at 39 k-points) on 16 vCPUs (AMD EPYC), summing to 98 s.", "Gaussian-process model of a hybrid's correction to the bands, 3 runs: 1 to 2 s each on 4 vCPUs (Intel Xeon), summing to 4 s.", "HSE06+SOC single point with band energies, 2 runs (20 atoms, 6 k-points, light settings): 2.0 min (bands at 12 k-points) and 3.9 min (bands at 18 k-points) on 32 vCPUs.", "r²SCAN+SOC single point with band energies, 2 runs (20 atoms, 16 k-points): 2.3 min (bands at 81 k-points) and 7.4 min (bands at 80 k-points) on 16 vCPUs (Intel Xeon).", "BoltzTraP2, band interpolation and Boltzmann transport, 2 runs (20 atoms, 64 bands): 19 s (92 irreducible k-points) and 34 s (188 irreducible k-points) on 4 vCPUs (AMD EPYC).", "BoltzTraP2, band interpolation and search for valleys (20 atoms, 64 bands, 33 irreducible k-points): 2 s on 4 vCPUs (AMD EPYC).", "Together these used 6.4 vCPU-hours."]}}